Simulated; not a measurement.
{"formula": "Ba6SnNb4O18", "space_group": "R-3m", "property": "point defect", "of": {"defect": "Nb vacancy", "site": ["Nb", "6c", 0, 0, 0.2762]}, "method": {"name": "r²SCAN supercell at one k-point, searched from several starting structures in PBEsol, corrected for its size, and set against HSE06's band edges", "program": "VASP 6.6.1, with our DFT code for the band edges and the permittivity, and pydefect 0.10.1 for the correction"}, "notes": ["The band edges are HSE06's, by our DFT code, 4.8 eV apart. Aligned by the mean electrostatic potential, HSE06's valence-band top lies 0.74 eV below r²SCAN's, and its conduction-band bottom 0.31 eV above r²SCAN's, whose gap is 3.72 eV with the supercell's settings. These values leave out spin–orbit coupling, which narrows the ground state's gap by 0.02 eV. Unless it is said below, a deep level stays put while those edges move, so its depth changes by that edge's shift.", "Each charge's spin was chosen at a k-point that splits degenerate levels, and in PBEsol unless another came close there, so a higher one may be the true one. Only the nearest neighbours are listed, so longer bonds may be left out.", "The remaining notes are on the crystal's structure and ground state.", "In a wide-gap oxide of Ti, V, Nb, Ta, Mo or W, the gap in r²SCAN is typically 0 to 15% below the measured edge of absorption, by our tests."], "caution": "Some of these results are doubtful; see the notes after them.", "structure": {"cell": {"a": 5.816, "c": 42.607}, "sites": [["Ba", "6c", 0, 0, 0.086], ["Ba", "6c", 0, 0, 0.1864], ["Ba", "6c", 0, 0, 0.3614], ["Sn", "3a", 0, 0, 0], ["Nb", "6c", 0, 0, 0.2762], ["Nb", "6c", 0, 0, 0.4492], ["O", "18h", 0.1635, 0.8365, 0.6944], ["O", "18h", 0.1636, 0.8364, 0.2521], ["O", "18h", 0.1634, 0.8366, 0.5313]], "relaxed_in": "r²SCAN", "starting_structure": "a calculated one from the Materials Cloud three-dimensional crystals database, as copied in the data set Massive Atomic Diversity"}, "values": {"stable_charges": null, "transition_levels": null}, "ground_state": {"method": "r²SCAN", "program": "our DFT code", "energy_above_hull_meV_per_atom": 0, "magnetic_order": "none"}, "notes_on_the_results": {"notes": ["Charges from +3 to −5 were calculated, in a supercell of 87 atoms whose images lie 10.1 Å apart. There, at one mean-value k-point, away from Γ, VASP relaxed 77 defect structures with PBEsol, and then, with r²SCAN, the best at each charge that the defect held. A relaxation stops, often at its first step in the second functional, once it is predicted to gain under 4 meV more in the first or 8 meV in the second, and that gain is counted. One that runs out of steps may have up to 50 meV left. The size correction (after Kumagai and Oba) uses a static permittivity of 20 to 37 by axis. Of two sites it is on the one that is lowest at a charge of −5, by 4.18 eV in PBEsol. Its other charges were started only there, and on another site its levels may differ.", "The defect's levels aren't settled, since at a charge of −2 a run didn't finish or didn't settle.", "The study goes on without counting those runs of the defect, so none of the numbers below is settled. As the Fermi level rises through the gap, the defect's charge goes from +3 to +2, then 0, then −2, then −5. (+3/+2) lies 0.73 eV above the valence-band top and 4.04 eV below the conduction-band bottom. (+2/0) lies 1.07 eV above the valence-band top and 3.70 eV below the conduction-band bottom. It takes more than one electron at once (negative U), and there the charge +1 lies 0.17 eV higher. (0/−2) lies 1.68 eV above the valence-band top and 3.08 eV below the conduction-band bottom. It takes more than one electron at once, but there the charge −1 lies 0.00 eV higher, so near that a negative U isn't shown. (−2/−5) lies 1.88 eV above the valence-band top and 2.89 eV below the conduction-band bottom. It takes more than one electron at once (negative U), and there the charge −3 lies 0.62 eV higher and −4 lies 0.54 eV higher with its hole self-trapped (and its self-interaction taken out).", "At a charge of −5, its 6 nearest O (at first 1.94 to 2.07 Å away) move about 0.25 Å outwards. At a charge of −2, with one unpaired electron and 91% of the atoms' spin on two O, its 6 nearest O (at first 1.94 to 2.07 Å away) move by up to 0.5 Å outwards and 0.4 Å inwards, and two O have formed a bond of 1.37 Å. At a charge of 0, with one unpaired electron and 83% of the atoms' spin on three O, one O atom nearby moves 1.6 Å, and then has 2 O at 1.37 Å. At a charge of +2, with one unpaired electron and 82% of the atoms' spin on three O, one O atom nearby moves 2.1 Å, into the empty site, and then has 1 O at 1.32 Å, while one other O atom moves 1.5 Å, and 4 atoms have between them formed 2 O–O bonds of 1.31 Å. At a charge of +3, one O atom nearby moves 1.5 Å towards the site, and then has 2 O at 1.38 Å, while one other O atom moves 1.5 Å, and 5 atoms have between them formed 3 O–O bonds of 1.34 to 1.38 Å.", "Formation energy, not settled: 2.40 eV with the Fermi level in mid-gap (2.45 eV at the valence-band top and −9.51 eV at the conduction-band bottom), under the conditions of growth that favour the defect most, with a chemical potential, counted from the element at 0 K, of −9.22 eV for Nb, in equilibrium with O₂ gas at 1000 K and 1 bar, solid Ba₅Nb₄O₁₅ from the Materials Project and solid Ba₂SnO₄ from the Materials Project. Under the conditions that favour it least, it costs 5.52 eV more. Where the energy is below zero, the defect would form until it had moved the Fermi level.", "At a charge of 0 the defect can capture an electron from the conduction-band bottom, which frees 3.08 eV. Its luminescence isn't settled, since with the atoms held the charge of −1 didn't stay on the defect, so these numbers are only for information. The atoms then move, by 6.6 amu^½ Å in mass-weighted distance, and give 2.85 eV to phonons, so the emission peaks at 0.23 eV. Of that relaxation, 0.18 eV is the correction for the cell's size, mostly for the ions' polarisation beyond it. The motion and its forces are only those within the cell. By the forces that set off that motion, the phonons' mean energy is 15 meV, and so the Huang–Rhys factor is 185. That makes the band 0.49 eV wide at half its height in the cold, and 0.92 eV at 300 K. The two states' parabolas cross 0.00 eV up, which is the classical barrier to capture without light. Any error in HSE06's gap passes into these energies. This capture is at the level (0/−1), 1.69 eV above the valence-band top and 3.08 eV below the conduction-band bottom. That isn't among the levels above, since the state at a charge of −1 misses being stable by 0.00 eV where it comes nearest. In that state, with two unpaired electrons and 81% of the atoms' spin on two O, its 6 nearest O (at first 1.94 to 2.07 Å away) move by up to 0.4 Å outwards and 0.7 Å inwards, and two O have formed a bond of 1.24 Å.", "At a charge of +1 and −2 at least one starting structure didn't settle, or rearranged the whole cell, and is left out. At a charge of −3 or above, the vacancy's holes can bond the anions around it in many ways. So further starting structures brought those anions together, or moved one towards the empty site. The most promising new structures, if any, were also relaxed in r²SCAN, and count where it finds them clearly lower. A still lower one isn't ruled out. At a charge of −5 the correction for the cell's size is 1.6 eV. It takes the charge as a point, and hasn't been tested here at so high a charge, so what rests on that state is less sure than usual."], "on_the_method": {"known_error": "This sort of defect wasn't checked systematically, but donors' levels deeper than 0.1 eV were 0.4 eV from measured ones on average, and anion vacancies' 0.6 eV; formation energies were 0.5 eV off for Schottky and Frenkel pairs, nearly all in halides, and a like calculation of neutral oxygen vacancies was 0.8 eV off."}}, "run_times": {"this_property": ["Our DFT code, r²SCAN single point (29 atoms, 32 k-points): 14 s on 4 vCPUs (AMD EPYC).", "Our DFT code, HSE06 single point with band energies (29 atoms, 16 k-points, bands at 5 k-points): 3.0 min on 16 vCPUs (AMD EPYC).", "Our DFT code, r²SCAN single point with band energies (29 atoms, 50 k-points, bands at 4 k-points): 18 s on 4 vCPUs (AMD EPYC).", "Our DFT code, r²SCAN DFPT Γ-point phonons, permittivity and Born charges with their ground state (29 atoms, 32 k-points, further k-points of its own for the field's response): 1.8 min on 16 vCPUs (AMD EPYC).", "pydefect, finite-size charge corrections, 92 runs: 2 to 8 s each on 4 vCPUs, summing to 4.1 min.", "Its runs, timed or not, include those on the perfect crystal, and any on an element, but not those behind its hull of competing phases."]}}